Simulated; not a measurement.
{"material": "amorphous C₃₈H₃₃Si₂₉ at 2.379 g/cm³", "family": "covalent amorphous films", "design": {"base": "C", "second": "Si", "second_percent": 29, "third": "H", "third_percent": 33, "fourth": null, "fourth_percent": 0, "packing": 102}, "nominal_atomic_percent": {"C": 38.0, "H": 33.0, "Si": 29.0}, "method": "One cell of this glass, which learned potentials quenched from the melt and DFT then relaxed. One cell's values scatter about the glass's. Springs hindered gas molecules from forming while it was hot, and where there is Si they also hinder any O from bonding to C or H. The density is an input. So fast a quench leaves far more dangling bonds than a real film has, and the composition may really crystallise or unmix. VASP then calculated the cells in r²SCAN+rVV10 at one k-point, without spin. A cell counts as relaxed if no force is over 0.15 eV/Å. A learned potential proposes how the ions follow a strain or a field, and directions in which it slides are pinned. That can leave one cell's modulus a fifth too high. The moduli are Voigt's averages, an upper bound. Neighbours are counted within 0.4 Å of the sum of their covalent radii but not across four-membered rings, and their means are over the atoms other than hydrogen. The mean bond length averages each kind of bond's median, and leaves out bonds to hydrogen. The formation energy is from the elements' crystals and molecules, whose runs had their own cutoff and k-meshes, with no correction. The electrons' responses are plain r²SCAN's. The spectrum is of independent electrons on a finer mesh, with the empty bands raised by HSE06's shift. The index is at 633 nm, from ε∞ in a finite field, with that spectrum's dispersion. A defect's absorption can pull a cell's index below √ε∞.", "check_against_measurements": {"summary": "Against measurements on deposited films, at their measured densities, this method's mean error, and its root-mean-square error in a change, were: Young's modulus 15% high and 31% (9 cases, and 4 with no value); index 31% high and 76% (10 cases, and 7 with no value); dielectric constant κ 4% low and 23% (13 cases, and 1 with no value). Over amorphous materials of all sorts, they were 1% high and 2% for 50 bond lengths, and 1% high and 13% for 53 coordination numbers. The index did no better than predicting no change. No formation energy or thermal conductivity was compared.", "properties": {"Young's modulus": {"bar": "missed, with an error in a change of 31%, against a bar of 22% and 143% for predicting no change", "least_change_taken_as_resolved": "37%"}, "dielectric constant κ": {"bar": "missed, with an error in a change of 23%, against a bar of 15% and 40% for predicting no change", "least_change_taken_as_resolved": "27%"}, "mean bond length": {"bar": "missed, with an error in a change of 2.7% among films, against a bar of 2% and 22% for predicting no change", "least_change_taken_as_resolved": "4%"}, "mean coordination number": {"bar": "missed, with an error in a change of 13% (15% among films), against a bar of 10% and 69% for predicting no change", "least_change_taken_as_resolved": "17%"}}, "failed": {"refractive index": "an error in a change of 76%, against a bar of 3.5% and 18% for predicting no change"}}, "atoms_in_the_cell": {"C": 48, "H": 42, "Si": 37}, "density_g_per_cm3": 2.379, "youngs_modulus_gpa": 194.316, "mean_coordination": 4.0, "mean_bond_length_angstrom": 1.878, "formation_energy_ev_per_atom": -0.037, "pressure_gpa": 2.793, "static_dielectric_constant": 7.371, "refractive_index": 2.318, "bulk_modulus_gpa": 113.953, "shear_modulus_gpa": 79.913, "electronic_dielectric_constant": 5.088, "hse06_gap_between_levels_at_gamma_ev": 1.07, "failures": [], "structure_from_the_learned_potential": {"cubic_cell_side_angstrom": 10.499, "positions_angstrom": {"C": [[0.096, 8.573, 7.184], [7.115, 9.48, 3.417], [3.215, 1.437, 10.06], [2.794, 10.22, 7.34], [10.355, 7.441, 2.305], [5.684, 9.923, 8.635], [3.581, 1.208, 1.098], [4.498, 9.442, 2.763], [6.162, 1.855, 3.259], [2.695, 2.52, 6.995], [0.107, 5.024, 0.426], [1.663, 9.724, 2.084], [4.617, 0.351, 5.345], [1.341, 7.606, 10.051], [0.888, 2.129, 1.364], [8.636, 7.476, 5.304], [5.698, 6.207, 1.947], [2.433, 8.295, 5.02], [3.527, 5.15, 5.487], [0.816, 4.626, 3.246], [1.854, 1.539, 4.248], [8.509, 2.634, 0.914], [9.327, 10.328, 1.483], [0.599, 3.905, 6.057], [2.906, 7.011, 2.464], [2.556, 6.663, 7.851], [4.962, 4.683, 5.729], [0.775, 10.403, 9.62], [8.155, 4.565, 6.269], [8.523, 0.62, 9.056], [9.947, 6.669, 5.088], [7.634, 8.169, 0.46], [3.017, 4.232, 1.234], [9.702, 2.017, 3.849], [0.272, 2.834, 9.004], [7.753, 5.389, 10.241], [6.364, 0.379, 0.74], [4.809, 7.892, 6.263], [7.507, 7.49, 8.058], [0.05, 0.912, 6.692], [8.429, 5.404, 2.478], [2.334, 5.125, 8.277], [6.142, 2.404, 8.768], [7.993, 9.957, 6.277], [10.246, 9.547, 4.334], [9.071, 7.999, 10.256], [10.106, 5.855, 8.151], [3.588, 9.129, 10.254]], "H": [[3.85, 6.276, 10.2], [5.479, 7.815, 5.404], [3.253, 5.268, 1.09], [3.577, 3.891, 2.106], [5.082, 3.612, 5.547], [6.901, 2.12, 4.02], [7.977, 3.924, 7.127], [3.208, 4.741, 8.816], [7.985, 3.964, 5.376], [4.958, 6.725, 1.359], [3.663, 2.375, 9.743], [1.91, 6.609, 2.502], [5.098, 8.534, 2.729], [5.354, 2.899, 9.327], [3.325, 2.348, 7.86], [3.211, 7.028, 1.432], [6.89, 4.882, 9.812], [6.911, 9.953, 6.349], [3.398, 3.7, 0.374], [5.451, 5.147, 1.953], [5.369, 7.787, 7.172], [5.389, 7.275, 9.496], [8.081, 2.068, 6.841], [5.662, 5.198, 5.071], [5.794, 2.29, 7.739], [6.69, 8.472, 3.467], [5.337, 2.556, 3.421], [5.862, 3.146, 0.922], [6.972, 3.112, 8.723], [8.718, 2.282, 4.229], [5.645, 6.553, 2.98], [5.257, 0.654, 6.183], [6.902, 6.876, 7.395], [7.731, 6.877, 5.182], [7.715, 4.849, 3.101], [3.275, 4.996, 4.442], [7.399, 5.337, 6.29], [3.576, 6.371, 3.017], [5.285, 4.869, 6.755], [5.887, 9.863, 7.574], [4.217, 2.035, 1.402], [1.707, 5.127, 3.624]], "Si": [[1.209, 4.016, 1.549], [9.201, 2.16, 9.752], [0.976, 10.12, 7.722], [0.616, 3.176, 4.331], [7.359, 6.464, 1.256], [9.872, 5.277, 6.363], [9.98, 6.033, 3.329], [0.771, 2.476, 7.242], [7.586, 9.701, 1.584], [0.611, 4.686, 9.169], [9.705, 1.618, 1.976], [0.591, 8.207, 5.35], [0.827, 7.276, 8.251], [8.649, 6.534, 9.099], [3.008, 1.246, 5.723], [6.68, 0.716, 9.433], [3.678, 9.34, 6.024], [5.588, 0.1, 3.759], [9.574, 9.869, 10.141], [4.572, 10.156, 1.066], [0.039, 6.958, 0.629], [6.711, 2.064, 1.462], [1.323, 1.624, 10.097], [3.283, 6.892, 6.097], [6.446, 8.293, 9.355], [0.189, 0.73, 4.811], [2.829, 8.68, 3.161], [1.807, 9.274, 0.231], [8.681, 8.374, 6.955], [10.459, 9.195, 2.538], [2.085, 1.046, 2.322], [3.809, 10.375, 8.913], [8.763, 0.812, 7.176], [8.864, 4.476, 0.906], [3.126, 7.385, 9.571], [2.358, 4.265, 6.603], [8.465, 9.232, 4.636]]}}, "structure_relaxed_by_dft": {"cubic_cell_side_angstrom": 10.499, "positions_angstrom": {"C": [[0.087, 8.57, 7.179], [7.119, 9.502, 3.413], [3.219, 1.451, 10.055], [2.782, 10.23, 7.311], [10.376, 7.43, 2.325], [5.677, 9.939, 8.627], [3.579, 1.214, 1.092], [4.492, 9.458, 2.756], [6.151, 1.877, 3.265], [2.676, 2.514, 7.016], [0.11, 5.033, 0.425], [1.657, 9.735, 2.072], [4.629, 0.336, 5.348], [1.341, 7.603, 10.044], [0.891, 2.139, 1.37], [8.63, 7.472, 5.303], [5.704, 6.219, 1.948], [2.434, 8.291, 5.003], [3.52, 5.119, 5.467], [0.824, 4.625, 3.258], [1.863, 1.529, 4.261], [8.497, 2.616, 0.919], [9.336, 10.325, 1.482], [0.586, 3.903, 6.067], [2.918, 7.01, 2.433], [2.555, 6.666, 7.827], [4.96, 4.671, 5.756], [0.777, 10.406, 9.62], [8.138, 4.564, 6.279], [8.523, 0.602, 9.055], [9.944, 6.651, 5.091], [7.641, 8.18, 0.455], [3.043, 4.229, 1.256], [9.7, 2.022, 3.849], [0.256, 2.838, 9.01], [7.755, 5.387, 10.243], [6.36, 0.389, 0.739], [4.82, 7.863, 6.245], [7.504, 7.5, 8.058], [0.039, 0.908, 6.689], [8.429, 5.386, 2.482], [2.34, 5.131, 8.274], [6.178, 2.435, 8.777], [7.991, 9.961, 6.262], [10.254, 9.542, 4.33], [9.083, 7.996, 10.247], [10.102, 5.853, 8.148], [3.59, 9.124, 10.23]], "H": [[3.897, 6.269, 10.166], [5.502, 7.802, 5.387], [3.289, 5.268, 1.114], [3.581, 3.879, 2.145], [5.092, 3.592, 5.606], [6.875, 2.129, 4.05], [7.958, 3.909, 7.131], [3.219, 4.746, 8.815], [7.963, 3.979, 5.37], [4.961, 6.744, 1.364], [3.666, 2.393, 9.741], [1.909, 6.628, 2.472], [5.103, 8.554, 2.753], [5.362, 2.912, 9.32], [3.304, 2.343, 7.884], [3.224, 7.027, 1.396], [6.853, 4.933, 9.829], [6.906, 9.923, 6.312], [3.421, 3.692, 0.393], [5.459, 5.153, 1.944], [5.353, 7.746, 7.172], [5.382, 7.267, 9.496], [8.099, 2.1, 6.86], [5.669, 5.185, 5.1], [5.87, 2.33, 7.729], [6.695, 8.49, 3.473], [5.32, 2.58, 3.423], [5.843, 3.162, 0.923], [6.999, 3.161, 8.775], [8.708, 2.275, 4.224], [5.66, 6.56, 2.988], [5.26, 0.607, 6.21], [6.895, 6.899, 7.381], [7.717, 6.879, 5.186], [7.703, 4.816, 3.085], [3.28, 4.942, 4.419], [7.387, 5.346, 6.319], [3.588, 6.37, 2.996], [5.258, 4.886, 6.789], [5.905, 9.896, 7.568], [4.222, 2.035, 1.402], [1.707, 5.144, 3.637]], "Si": [[1.22, 4.032, 1.555], [9.196, 2.131, 9.767], [0.96, 10.111, 7.715], [0.629, 3.173, 4.338], [7.373, 6.474, 1.265], [9.86, 5.273, 6.368], [9.981, 6.025, 3.33], [0.752, 2.47, 7.243], [7.593, 9.714, 1.58], [0.609, 4.692, 9.17], [9.712, 1.607, 1.98], [0.584, 8.2, 5.342], [0.821, 7.274, 8.245], [8.645, 6.536, 9.089], [3.01, 1.227, 5.761], [6.684, 0.725, 9.435], [3.689, 9.32, 6.018], [5.593, 0.115, 3.761], [9.576, 9.85, 10.139], [4.577, 10.156, 1.053], [0.03, 6.972, 0.643], [6.7, 2.076, 1.467], [1.313, 1.628, 10.106], [3.283, 6.874, 6.055], [6.436, 8.295, 9.353], [0.183, 0.724, 4.807], [2.822, 8.683, 3.136], [1.809, 9.276, 0.224], [8.683, 8.376, 6.954], [10.463, 9.178, 2.538], [2.084, 1.049, 2.33], [3.807, 10.388, 8.893], [8.753, 0.814, 7.174], [8.866, 4.463, 0.904], [3.122, 7.374, 9.566], [2.351, 4.253, 6.606], [8.478, 9.228, 4.621]]}}, "run_times": ["melt and quenches on learned NEPs in LAMMPS, and an anneal on PET-MAD-S 1.6, 6 runs (127 to 132 atoms): 7,314 to 7,699 s each on 4 vCPUs (AMD EPYC).", "r²SCAN+rVV10 relaxation in VASP, 6 runs (127 to 132 atoms): 287 to 860 s each on 16 vCPUs (AMD EPYC).", "r²SCAN response to a field in VASP, with no result: 118 s on 16 vCPUs (AMD EPYC).", "r²SCAN+rVV10 elastic constants in VASP, 6 runs (127 to 132 atoms): 665 to 1,315 s each on 16 vCPUs (AMD EPYC, Intel Xeon).", "HSE06 levels in VASP, 4 runs (127 to 132 atoms): 69 to 365 s each on 16 vCPUs (Intel Xeon).", "r²SCAN optical spectrum in VASP, 4 runs (127 to 132 atoms): 263 to 698 s each on 16 vCPUs (AMD EPYC, Intel Xeon).", "r²SCAN response to a field in VASP, 3 runs (127 to 132 atoms): 691 to 896 s each on 16 vCPUs (AMD EPYC, Intel Xeon).", "r²SCAN+rVV10 force constants in VASP, 3 runs (127 to 132 atoms): 355 to 555 s each on 16 vCPUs (AMD EPYC, Intel Xeon)."]}